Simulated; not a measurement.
{"formula": "Y3Pd12Ag", "space_group": "P4/mmm", "property": "plasma frequency and Fermi velocity", "method": {"name": "r²SCAN", "program": "The DFT code and BoltzTraP2 26.3.1", "known_error": "In our tests on 28 metals, its plasma frequencies missed the measured ones by 13% in the median and were mostly too high, most of all in the magnets Fe and FeSn, at 1.7 and 2.6 times the measured."}, "notes": ["BoltzTraP2 interpolated the bands from 1309 irreducible k-points. The sums over the Fermi surface are at 300 K, without spin–orbit coupling. The plasma frequency is Drude's, unscreened. All electrons are taken to have one mean free path λ, which isn't calculated. Correlations that make electrons heavier are left out."], "structure": {"cell": {"a": 4.075, "c": 16.159}, "sites": [["Y", "1a", 0, 0, 0], ["Y", "2g", 0, 0, 0.255], ["Pd", "1c", 0.5, 0.5, 0], ["Pd", "1d", 0.5, 0.5, 0.5], ["Pd", "2h", 0.5, 0.5, 0.254], ["Pd", "4i", 0, 0.5, 0.1269], ["Pd", "4i", 0, 0.5, 0.3806], ["Ag", "1b", 0, 0, 0.5]], "relaxed_in": "r²SCAN", "starting_structure": "a calculated one from the Alexandria database"}, "values": {"plasma_frequency_eV": 3.64, "rms_fermi_velocity_1e5_m_per_s": 3.55, "resistivity_times_mean_free_path_1e-16_ohm_m2": 17.2, "lowest_plasma_frequency_eV": 2.54, "highest_plasma_frequency_eV": 4.08, "resistivity_times_mean_free_path_along_best_axis_1e-16_ohm_m2": 14.5, "resistivity_times_mean_free_path_along_worst_axis_1e-16_ohm_m2": 27.5}, "ground_state": {"method": "r²SCAN", "program": "dft", "energy_above_hull_meV_per_atom": 14, "magnetic_order": "none"}, "notes_on_the_results": {"notes": ["The plasma frequency is 4.08 eV in the ab plane and 2.54 along c, with a root mean square of 3.64. On their own k-mesh, these sums have 0.68 states per eV and atom at the Fermi level.", "The resistivity times λ is 14.5 × 10⁻¹⁶ Ω m² in the ab plane and 27.5 along c, with a harmonic mean of 17.2."]}, "run_times": {"this_property": ["r²SCAN single point with band energies, 11 runs (16 atoms, 196 k-points): from 13 s (bands at 40 k-points) to 67 s (bands at 437 k-points) on 16 vCPUs, summing to 6.8 min.", "BoltzTraP2, band interpolation and Boltzmann transport, 5 runs (16 atoms): from 6 s (11 bands, 207 irreducible k-points) to 15 s (11 bands, 1,309 irreducible k-points) on 4 vCPUs (AMD EPYC), summing to 45 s.", "Together these used 1.9 vCPU-hours."]}}